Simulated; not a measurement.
{"formula": "AuInSnSe3", "space_group": "Cmcm", "property": "relaxed structure and formation energy", "method": {"name": "r²SCAN+rVV10", "program": "dft", "known_error": "On compounds with a large volume per atom in our tests, it missed measured formation enthalpies by 0.06 eV per atom and volumes by 1.7% on average. Its competing phases and elements may have used any of our builds. Put on one zero, their energies agreed within 0.13 meV per atom in nine of ten, but about one magnetic run in fifty ended in another state."}, "notes": ["A learned potential took the relaxation's first steps, and DFT finished it. No distortion of lower symmetry was looked for, except any that an order of spins or orbitals brings, so the crystal may be unstable against one.", "The values with spin–orbit coupling rest on a further run, with no atom moved. All the others leave it out.", "The hull is built from a list of measured and predicted phases of these elements, in the same method. Most of those were relaxed by a learned potential and then loosely by DFT, which in a few left the potential's cell as it was.", "In our tests the cohesive energies of 22 transition metals missed by 0.4 eV per atom on average, and a compound carries its elements' errors in proportion.", "A label such as Se1 counts that element's sites, in the structure's order.", "The formation energy is relative to fcc Au, fcc In, grey Sn and trigonal Se.", "Our list of phases has no other structure of this formula, so none was compared."], "caution": "Some of these results are doubtful; see the notes after them.", "values": {"formation_energy_eV_per_atom": -0.442, "energy_above_hull_meV_per_atom": 29, "cohesive_energy_eV_per_atom": 3.45, "band_gap_eV": 0.39, "gap_is_direct": false, "least_direct_gap_eV": 0.51, "density_g_per_cm3": 7.37, "volume_Å3_per_atom": 25.06, "magnetic_order": "none", "formation_energy_with_spin_orbit_eV_per_atom": -0.433, "band_gap_with_spin_orbit_eV": 0.33, "least_direct_gap_with_spin_orbit_eV": 0.48, "dimensions_of_bonding": 3, "is_polar": false, "nearest_neighbours_Å": {"Au–Se": 2.47, "In–Se": 2.74, "Sn–Se": 2.79}, "neighbours": {"Au": "2 Se at 2.47 Å (162° apart) and 2 Sn at 2.89 Å [2 more Se at 3.59 Å]", "In": "6 Se (4 at 2.74 and 2 at 2.78 Å) [InSe₆ octahedron, angles 85 to 95°]", "Sn": "4 Se (2 at 2.79 and 2 at 3.04 Å) and 2 Au at 2.89 Å [SnSe₄, all to one side, with angles of 79, 91 and 149°]", "Se1": "2 In at 2.78 Å and 2 Sn at 2.79 Å", "Se2": "1 Au at 2.47 Å, 2 In at 2.74 Å and 1 Sn at 3.04 Å"}, "shortest_distances_of_other_pairs_Å": {"Au–Au": 3.98, "In–In": 3.98, "Sn–Sn": 3.98}, "lowest_mixture_of_other_formulas": [{"formula": "In2Se3", "space_group": "I4_1/amd", "share_of_atoms": 0.417, "formation_energy_eV_per_atom": -0.674, "structure_is_by_analogy": true}, {"formula": "SnSe2", "space_group": "P-3m1", "share_of_atoms": 0.25, "formation_energy_eV_per_atom": -0.443, "structure_is_from": "the Materials Project"}, {"formula": "SnSe", "space_group": "Pnma", "share_of_atoms": 0.167, "formation_energy_eV_per_atom": -0.478, "structure_is_from": "the Materials Project"}, {"formula": "Au", "share_of_atoms": 0.167}], "energy_above_that_mixture_meV_per_atom": 29}, "structure": {"cell": {"a": 3.977, "b": 14.093, "c": 10.732}, "sites": [["Au", "4c", 0, 0.339, 0.25], ["In", "4a", 0, 0, 0], ["Sn", "4c", 0, 0.6898, 0.25], ["Se", "4c", 0, 0.0508, 0.25], ["Se", "8f", 0, 0.3671, 0.0232]], "relaxed_in": "r²SCAN+rVV10", "before_relaxation": {"source": "a calculated one from the Open Quantum Materials Database", "space_group": "Cmcm", "cell": {"a": 4.03, "b": 14.371, "c": 10.821}, "sites": [["Au", "4c", 0, 0.34, 0.25], ["In", "4a", 0, 0, 0], ["Sn", "4c", 0, 0.6898, 0.25], ["Se", "4c", 0, 0.0529, 0.25], ["Se", "8f", 0, 0.3686, 0.0233]]}}, "notes_on_the_results": {"notes": ["With a gap as narrow as this crystal's, r²SCAN+rVV10 can put the wrong valley lowest, as it does in Ge.", "Through its 6 Se, In shares edges with 2 In and 4 Sn, and corners with 2 In (In–Se–In 150°). Through its 4 Se, Sn shares edges with 4 In, and corners with 2 Sn (Sn–Se–Sn 91°). That count leaves out Au.", "No moments survive from a start with parallel spins.", "The band gap is indirect, from a point near k = (0, 0, 0.25) to a point near k = (0.3, 1, 0). The least direct gap lies at a point near k = (0, 0, 0.17). Here k is in the reciprocal axes of the conventional cell.", "Spin–orbit coupling changes the gap by at most a third, and on average narrows the direct gaps by under a third of the least one, so the bands are taken not to be inverted by it.", "In r²SCAN+rVV10, a gap as narrow as this crystal's is often half the real one, or less."]}, "run_times": {"relaxation_and_ground_state": ["The learned potential PET-MAD, first guess at the structure, which DFT may not use (12 atoms): 10 s on 4 vCPUs (AMD EPYC).", "r²SCAN+rVV10 single point, 3 runs (12 atoms): from 14 s (40 k-points) to 23 s (144 k-points) on 4 vCPUs (AMD EPYC), summing to 56 s.", "r²SCAN+rVV10 single point (12 atoms, 192 k-points): 8 s on 16 vCPUs (AMD EPYC).", "r²SCAN+rVV10 relaxation (12 atoms, 80 k-points, 6 steps): 11 s on 16 vCPUs (AMD EPYC).", "r²SCAN+rVV10 single point with band energies, 2 runs (12 atoms, 96 k-points): 11 s (bands at 23 k-points) and 17 s (bands at 100 k-points) on 16 vCPUs (AMD EPYC).", "r²SCAN+rVV10 single point with band energies (12 atoms, 96 k-points, bands at 18 k-points): 23 s on 4 vCPUs (AMD EPYC).", "r²SCAN+rVV10+SOC single point with band energies, 2 runs (12 atoms, 40 k-points): 19 s (bands at 14 k-points) and 20 s (with a search for the band edges over many further k-points) on 16 vCPUs (AMD EPYC).", "Together these used 29 vCPU-minutes."]}}